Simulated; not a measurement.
{"formula": "Ag3Zn2", "space_group": "C2/m", "property": "Bader charges", "method": {"name": "r²SCAN, with Bader's analysis of the density", "program": "our DFT code", "known_error": "In our tests on over 100 crystals, our DFT code's and VASP's mean charges of an element differed by 0.01 e in the median, and by about 0.3 e at most, in perchlorates, where our DFT code's match a calculation with all the electrons."}, "notes": ["A Bader charge is not an oxidation state: in a salt it's usually smaller, and in an alloy it also counts how the atoms share the space.", "Our own script averages the atoms' charges, and gives any maximum of the density on a bond between two like atoms of a non-metal or metalloid to those atoms.", "Electrons between the atoms, as in an electride, count as an atom's unless the density has a maximum there."], "values": {"mean_charges_e": {"Ag": -0.19, "Zn": 0.28}, "mean_basin_volumes_Å3": {"Ag": 17.5, "Zn": 13.6}}, "structure": {"cell": {"a": 8.496, "b": 4.109, "c": 5.962, "beta": 130.07}, "sites": [["Ag", "2a", 0, 0, 0], ["Ag", "4i", 0.2072, 0, 0.6233], ["Zn", "4i", 0.4078, 0, 0.2127]], "relaxed_in": "r²SCAN", "starting_structure": "a calculated one from the Alexandria database"}, "ground_state": {"method": "r²SCAN", "program": "our DFT code", "energy_above_hull_meV_per_atom": 15, "magnetic_order": "none"}, "run_times": {"this_property": ["Our DFT code, r²SCAN single point with Bader charges (5 atoms, 1,176 k-points): 45 s on 4 vCPUs (Intel Xeon)."]}}